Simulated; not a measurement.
{"material": "amorphous SiO₂/largely crystalline HfO₂ with an oxide layer of 50% Ba and 50% Bi", "family": "dipole layers between amorphous silica and largely crystalline hafnia", "design": {"dopant": "Ba", "codopant": "Bi", "share": 50}, "added_cations_1e14_per_cm2": {"Ba": 3.63, "Bi": 3.63}, "method": "Learned potentials made this structure. NEP89 quenched the two films, and PET-MAD relaxed them, and then, with every mass set to 25 u, melted the middle of the stack at 5000 K, held it at 3200 K for 4.5 ps, cooled it to 1400 K in 9 ps and then to 100 K, and relaxed it. r²SCAN in our DFT code at 500 eV (PAW, Γ point, dipole correction) then relaxed it for up to 12 steps, towards 0.12 eV/Å. Atoms tagged 0 stayed where the potentials put them, and those tagged 2 moved as one body. The undoped stacks' and crystalline oxides' values were calculated beforehand in our DFT code, with the same PAW files. A threshold shift is the vacuum step of a blank, which is the same stack with a layer of HfO₂, less this stack's.", "check_against_measurements": {"summary": "This method missed its check against measured shifts twice. At first, against the stack with no layer, only three of La, Al, Y, Mg and Sc had the right sign, where four were asked. The blank was brought in after that, and Ti, Ta, Sr and three lanthanides were tried, the last with Y standing in for them in the melt. Differences between layers were then 0.32 V off (root mean square), where 0.25 was allowed and predicting no change gives 0.44. Against the blank, ten of the 11 shifts were too negative, and two of the three measured as positive weren't reproduced. The most negative shift was about twice the largest reported for it, and for the four new elements with negative measured shifts, differences were no better than predicting none. So the check supports a large change's direction, and not its size. Most measured doses are unknown, and two values are inferred from abstracts. The other elements, and the gap, thickness and energy, are unchecked.", "properties": {"threshold shift": {"bar": "missed, with differences between layers 0.32 V off, where 0.25 was allowed and predicting no change gives 0.44, and two of three measured positive shifts not reproduced", "least_change_taken_as_resolved": "0.75 V"}}}, "limits": "There is no silicon channel, gate metal or fixed charge, and the layer was put at the interface by hand. The potentials have no explicit long-range electrostatics. PET-MAD's energies favour large dipoles more than r²SCAN's do, so it probably exaggerates differences between layers. The slab's free faces can set its gap. The melt's height is fixed by an assumed volume for each oxide, which the added thickness mostly repeats.", "zero_of_the_shifts": "The blank only adds HfO₂ to HfO₂, which should shift nothing, yet its vacuum step lies 0.26 ± 0.05 V from that of the stack with no layer, for an unknown cause. So the zero of these shifts is unsure by about that much, and those from the blank were mostly more negative than the measured ones.", "cells": 127, "threshold_shift_V": {"mean": -1.156, "standard_error": 0.077}, "added_thickness_angstrom": {"mean": 3.132, "standard_error": 0.025}, "slab_gap_r2SCAN_plus_HSE06_opening_eV": {"mean": 4.234, "standard_error": 0.068}, "energy_per_cation_from_crystalline_oxide_eV": {"mean": -0.973, "standard_error": 0.028}, "single_cells_shifts_V": [0.72, -0.62, -1.45, -1.22, -2.77, -1.11, -0.2, -2.9, 0.1, -2.81, -1.87, -0.22, -2.47, -1.19, -1.27, -1.8, -2.02, -1.73, 0.36, 0.3, -1.15, -1.15, -0.87, -2.4, -0.43, -0.18, -1.61, -1.8, -0.98, -1.27, -0.65, -1.58, -1.74, -1.13, -0.6, -1.91, -1.81, -0.45, -1.73, -1.25, -0.9, 0.1, -1.88, -0.87, -1.13, 0.48, -0.61, 0.73, 1.12, -0.17, -2.06, -1.71, -0.96, -1.79, -0.6, -0.85, -0.84, -0.72, 0.25, -2.78, -1.29, -0.07, -1.79, -1.26, -1.26, -1.66, 0.47, -1.81, -0.32, -1.46, -0.62, -0.81, -0.03, -0.6, -1.19, -1.67, -1.44, -1.42, -2.66, -1.41, -2.27, -0.17, -1.44, -0.59, -1.44, -3.32, 0.33, -0.29, -3.3, -1.8, -2.25, -1.73, -0.7, -1.39, -0.56, -1.35, -1.06, -1.17, -1.81, -1.89, -1.32, -0.75, 0.38, -0.37, -2.03, -0.85, -0.93, -1.1, -2.55, -1.43, -0.62, -2.96, -1.38, -1.58, -0.87, -1.54, -1.17, -0.71, -1.16, -0.51, -2.41, -1.14, -0.86, -1.44, -1.84, 0.05, -1.21], "report": "Means over 127 cells, each ± its standard error. Learned potentials melted, quenched and relaxed them, and r²SCAN relaxed their middles further.\nLeft out: 1 because the gap was under 0.2 eV.\nThreshold shift from the blank: −1.16 ± 0.08 V. Single cells scatter by 0.87 V, with quartiles of −1.73, −1.19 and −0.61 V.\nThat is a dipole of −0.42 ± 0.03 D for each added cation, counted positive where the hafnia's side is positive.\nFrom the stack with no layer, the shift would be −0.89 ± 0.08 V. The check against measurements didn't settle which zero is better.\nFormal ionic charges on the same atoms, with no electronic screening, would give −4.31 ± 0.42 V from the blank.\nIn 4 of the cells, HSE06 at fixed atoms moves the shift by −0.01 ± 0.01 V. That isn't included.\nNo measured shift was compared for Ba.\nNo measured shift was compared for Bi.\nBa: effective coordination number 5.6, with Ba–O bonds of 2.71 Å. Of its oxygens, 50% also bind Si and 54% Hf. Its depths have a standard deviation of 2.2 Å.\nBi: effective coordination number 3.7, with Bi–O bonds of 2.19 Å. Of its oxygens, 38% also bind Si and 57% Hf. Its depths have a standard deviation of 1.9 Å.\nAgainst the stack with no layer, Si–O–Si bridges change by −0.9 ± 0.2 a cell, and oxygens on just one Si by +2.0 ± 0.3. Against the blank, whose HfO₂ itself opens about two bridges, they change by +1.2 ± 0.2 and −2.1 ± 0.3.\nThickness added to the stack with no layer: +3.13 ± 0.03 Å. The melt was held 3.12 Å taller, by an assumed 43.0 Å³ for each added cation with its oxygen, so this thickness mostly repeats an input.\nGap of the whole slab: 4.23 ± 0.07 eV, against 5.09 in the blank. It is r²SCAN's mean of 3.31 eV, plus the 0.93 eV that HSE06 adds in 4 of the cells.\nIn r²SCAN the highest filled state lies 88% on O, 7% on Bi, with 23% in the two unmelted outer layers. In r²SCAN the lowest empty state lies 47% on O, 40% on Bi, 5% on Hf, with 11% in the two unmelted outer layers. A state's shares are as our DFT code divides it among the atoms, and another division would give other shares.\nEnergy to take in a cation from BaO (space group 225, relaxed in r²SCAN in VASP) and Bi₂O₃ (space group 14, relaxed in r²SCAN in VASP): −0.97 ± 0.03 eV. It includes what the fast quench leaves in the glass.\nr²SCAN's root mean square force on the melted atoms was 0.28 eV/Å before it relaxed them. The largest force left in a cell has a median of 0.10 eV/Å, and is at most 3.06.", "run_times": ["melt and quench of 2 cells with the learned potential PET-MAD, 64 runs (162 atoms): 2,281 to 5,493 s each on 4 vCPUs (AMD EPYC, Intel Xeon).", "r²SCAN relaxation in our DFT code, 128 runs (162 atoms): 98 to 1,058 s each on 16 vCPUs (AMD EPYC, Intel Xeon).", "HSE06 single point in our DFT code, 4 runs (162 atoms): 398 to 1,083 s each on 16 vCPUs (AMD EPYC, Intel Xeon)."]}